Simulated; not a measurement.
{"formula": "B", "space_group": "Pnnm", "property": "point defect", "of": {"defect": "B vacancy", "site": ["B", "4g", 0.3302, 0.9807, 0]}, "method": {"name": "r²SCAN supercell at one k-point, searched from several starting structures in PBEsol, corrected for its size, and set against HSE06's band edges", "program": "VASP 6.6.1, with our DFT code for the band edges and the permittivity, and pydefect 0.10.1 for the correction", "known_error": "This sort of defect wasn't checked systematically, but donors' levels deeper than 0.1 eV were 0.4 eV from measured ones on average, and anion vacancies' 0.6 eV; formation energies were 0.5 eV off for Schottky and Frenkel pairs, nearly all in halides, and a like calculation of neutral oxygen vacancies was 0.8 eV off."}, "notes": ["The remaining notes are on the crystal's structure and ground state.", "A real form can lie above another if it is made at high pressure or temperature. DFT can also misrank two forms, as r²SCAN puts rutile above anatase, and hcp Co above bcc.", "The gap in r²SCAN is typically 20 to 30% too narrow, by our tests."], "caution": "The crystal's structure or ground state is in some doubt; see the notes after the results.", "structure": {"cell": {"a": 5.032, "b": 5.6, "c": 6.935}, "sites": [["B", "4g", 0.1479, 0.2292, 0], ["B", "4g", 0.3302, 0.9807, 0], ["B", "4g", 0.3357, 0.4924, 0], ["B", "8h", 0.1531, 0.4072, 0.2081], ["B", "8h", 0.1606, 0.7192, 0.1253]], "relaxed_in": "r²SCAN", "starting_structure": "a calculated one from the Materials Project"}, "values": {"host_band_gap_eV": 2.21, "stable_charges": [1, 0, -1], "transition_levels": [{"charges": "+1/0", "above_valence_band_eV": 1.09, "below_conduction_band_eV": 1.12}, {"charges": "0/-1", "above_valence_band_eV": 2.02, "below_conduction_band_eV": 0.2}], "formation_energy_with_fermi_level_at_valence_band_top_eV": {"+1": 0.32, "0": 1.42, "-1": 3.43}, "formation_energy_with_fermi_level_in_mid_gap_eV": 1.42, "growth_for_these_energies": {"favours_the_defect": "most", "chemical_potentials_from_elements_at_0_K_eV": {"B": 0.0}, "in_equilibrium_with": ["the phases into which the crystal would decompose, in its place"]}, "unpaired_electrons": {"+1": 0, "0": 1, "-1": 0}, "capture_of_a_carrier": {"charge_before": 1, "captures": "electron", "zero_phonon_line_eV": 1.12, "relaxation_energy_eV": 0.2, "mean_phonon_energy_meV": 76, "huang_rhys_factor": 2.6, "classical_barrier_to_nonradiative_capture_eV": 1.09, "emission_peak_if_radiative_eV": 0.93, "emission_width_at_300_K_eV": 0.3}}, "ground_state": {"method": "r²SCAN", "program": "our DFT code", "energy_above_hull_meV_per_atom": 29, "magnetic_order": "none"}, "notes_on_the_results": {"notes": ["Charges from +3 to −1 were calculated, in a supercell of 112 atoms whose images lie 10.1 Å apart. There, at one mean-value k-point, away from Γ, VASP relaxed 13 defect structures with PBEsol, and then, with r²SCAN, the best at each charge that the defect held. A relaxation stops, often at its first step in the second functional, once it is predicted to gain under 4 meV more in the first or 8 meV in the second, and that gain is counted. One that runs out of steps may have up to 50 meV left. The size correction (after Kumagai and Oba) uses a static permittivity of 9 to 21 by axis. Of three sites it is on the one that is lowest at a charge of +1, by 1.93 and 2.67 eV in PBEsol. Its other charges were started only there, and on another site its levels may differ. Of the five sites that B has, only three were calculated.", "Aligned by the mean electrostatic potential, HSE06's valence-band top lies 0.44 eV below r²SCAN's, and its conduction-band bottom 0.16 eV above r²SCAN's, whose gap is 1.61 eV with the supercell's settings. Unless it is said below, a deep level stays put while those edges move, so its depth changes by that edge's shift.", "At a charge of +1, its 4 nearest B (at first 1.67 to 1.90 Å away) move by up to 0.5 Å outwards. At a charge of 0, with one unpaired electron and 58% of the atoms' spin on one B, its 4 nearest B (at first 1.67 to 1.90 Å away) move by up to 0.4 Å outwards. At a charge of −1, its 4 nearest B (at first 1.67 to 1.90 Å away) move by up to 0.3 Å inwards.", "These energies put the crystal 29 meV per atom above its competing phases of other formulas, which is within the functional's error, so it is taken as level with them, which narrows the chemical potentials' range or fixes them.", "At a charge of +1 the defect can capture an electron from the conduction-band bottom, which frees 1.12 eV. The atoms then move, by 0.6 amu^½ Å in mass-weighted distance, and give 0.20 eV to phonons, so the emission peaks at 0.93 eV. Of that relaxation, 0.02 eV is the correction for the cell's size, mostly for the ions' polarisation beyond it. The motion and its forces are only those within the cell. By the forces that set off that motion, the phonons' mean energy is 76 meV, and so the Huang–Rhys factor is 2.6. That makes the band 0.29 eV wide at half its height in the cold, and 0.30 eV at 300 K. The two states' parabolas cross 1.1 eV up, which is the classical barrier to capture without light. Any error in HSE06's gap passes into these energies. Stiff modes rule the phonons' mean energy, so the Huang–Rhys factor is a lower bound. In our tests in GaN, this method's emission peaks were 0.15 to 0.9 eV too low.", "The remaining notes are on the crystal's structure and ground state.", "Another structure of this formula, a measured one (COD 9017847) in space group R-3m, lies 29 meV per atom below the crystal."]}, "run_times": {"this_property": ["Our DFT code, r²SCAN single point (28 atoms, 48 k-points): 5 s on 4 vCPUs (AMD EPYC).", "Our DFT code, HSE06 single point with band energies (28 atoms, 54 k-points, bands at 7 k-points): 84 s on 16 vCPUs (AMD EPYC).", "Our DFT code, r²SCAN single point with band energies (28 atoms, 108 k-points, bands at 4 k-points): 21 s on 4 vCPUs (AMD EPYC 7R43).", "Our DFT code, r²SCAN DFPT Γ-point phonons, permittivity and Born charges with their ground state (28 atoms, 72 k-points, further k-points of its own for the field's response): 5 s on one H100 GPU.", "pydefect, finite-size charge corrections, 13 runs: 2 to 3 s each on 4 vCPUs (AMD EPYC), summing to 33 s.", "Its runs, timed or not, include those on the perfect crystal, and any on an element, but not those behind its hull of competing phases."]}}